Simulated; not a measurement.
{"formula": "FrBa2Co2F9", "space_group": "R3m", "property": "refractive index and optical absorption", "method": {"name": "r²SCAN+U by independent particles, moved to HSE06's gap, without excitons, local fields, phonons or spin–orbit coupling", "program": "dft", "known_error": "We have no test on magnets, and in our tests on 54 other crystals with direct gaps over 1.2 eV, it missed the refractive index measured below the gap by 3% on average."}, "notes": ["In a magnet one shift for all transitions is crude, and those within an ion's own shell, which colour many such crystals, are missing.", "The onsets share the error of HSE06's gap. In our tests on 44 magnetic insulators of 3d metals, HSE06 missed the measured gap, mostly an edge of absorption, by 0.7 eV on average, and was usually too wide.", "Coordinates of k are in the reciprocal axes of the conventional cell.", "The remaining notes are on the crystal's structure and ground state.", "Nearly all the compounds of Fr from which the hull is built are copies of like elements' compounds, so a missing competing phase is likelier than usual.", "In our tests on five chlorides and bromides, the gap in r²SCAN with a U was up to 1.5 eV too narrow. We have tested no fluoride, whose gap may be several eV too narrow.", "r²SCAN+U can choose the wrong magnetic order, or give one to a crystal that really has none."], "caution": "The crystal's structure or ground state is in some doubt; see the notes after the results.", "structure": {"cell": {"a": 5.967, "c": 21.162}, "sites": [["Fr", "3a", 0, 0, 0], ["Ba", "3a", 0, 0, 0.2155], ["Ba", "3a", 0, 0, 0.4237], ["Co", "3a", 0, 0, 0.6092], ["Co", "3a", 0, 0, 0.8259], ["F", "9b", 0.1572, 0.8428, 0.544], ["F", "9b", 0.1611, 0.8389, 0.3187], ["F", "9b", 0.1686, 0.8314, 0.7813]], "relaxed_in": "r²SCAN+U (U = 2.3 eV on Co)", "starting_structure": "a guess, made by putting other elements into another crystal's structure, with its cell estimated from like compounds, by learned potentials and a fit to DFT's volumes"}, "values": {"refractive_index_at_long_wavelengths": 1.6, "electronic_permittivity": 2.56, "refractive_index_at_589_nm": 1.61, "birefringence_at_long_wavelengths": 0.005, "birefringence_at_589_nm": 0.005, "abbe_number": 76, "onset_of_direct_absorption_at_1_per_μm_eV": 5.98, "onset_above_band_gap_eV": 0.84, "onset_of_direct_absorption_at_10_per_μm_eV": 7.05, "direct_absorption_at_589_nm_per_μm": 0, "efficiency_of_an_ideal_solar_cell_0.5_μm_thick_by_direct_absorption_percent": 0.0}, "ground_state": {"method": "r²SCAN+U", "program": "dft", "energy_above_hull_meV_per_atom": 24, "magnetic_order": "ferrimagnetic", "kind_of_order_is_decided_in_this_method": false}, "notes_on_the_results": {"notes": ["Every transition is moved up by 1.12 eV, which makes the least direct gap 5.19 eV, as in HSE06. The band gap in HSE06 is 5.14 eV, and without phonons nothing is absorbed between the two.", "The transition across r²SCAN+U's least direct gap, at the zone-boundary point k = (0.5, 0, 0.5), is forbidden or nearly so: its Kane energy 2|p|²/m is under 0.01 eV. No transition at that point up to 3.0 eV higher has a mean Kane energy of 1 eV.", "Direct absorption that is under 1 per μm, but can still matter in a thick piece, begins at the least direct gap of 5.19 eV.", "Some polarisation reaches 1 per μm at 5.97 eV, and each has done so by 6.17 eV. But they don't all reach it at once until 6.95 eV. By axis, it is first reached at 5.97 eV across c and 6.17 eV along c.", "Up to 12 eV, the mean ε₂, smoothed by 0.1 eV, has peaks of 0.43 at 7.4 eV and 2.7 at 10.7 eV.", "The remaining notes are on the crystal's structure and ground state.", "The magnetic order is undecided, since a last start reached a state below the one that is given, and no other orders were tried there. Its opposed Co moments are equal, as in an antiferromagnet, and it counts as ferrimagnetic only because no symmetry relates their sites.", "Relaxed from bonds that are long and short in turn from ion to ion, which the starting structure's symmetry forbids, the crystal reaches a state with opposed spins that lies 14.7 meV per Co below the state that is given, with a gap of about 4.0 eV. That shifts atoms by up to 0.29 Å, and the gain includes any tilts or other moves that come with it. So it would distort, and the values are the undistorted crystal's."]}, "run_times": {"this_property": ["HSE06 single point with band energies (14 atoms, 25 k-points, bands at 3 k-points, spin-polarised): 73 s on 16 vCPUs (Intel Xeon).", "r²SCAN+U single point with independent-particle optics, 2 runs (14 atoms, 196 k-points, spin-polarised): 2.9 min (1 k-point for the optics, 46 empty bands) and 28 min (66 empty bands, k·p interpolation between the k-points) on 4 vCPUs (Intel Xeon).", "Together these used 2.4 vCPU-hours."]}}